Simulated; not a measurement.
{"formula": "Zr3RhO", "space_group": "Cmcm", "property": "relaxed structure and formation energy", "method": {"name": "r²SCAN", "program": "dft", "known_error": "On compounds other than oxides and halides in our tests, it missed measured formation enthalpies by 0.06 eV per atom and volumes by 1.6% on average. Its competing phases and elements may have used one too. Put on one zero, their energies agreed within 0.13 meV per atom in nine of ten, but about one magnetic run in fifty ended in another state."}, "notes": ["A learned potential took the relaxation's first steps, and DFT finished it. No distortion of lower symmetry was looked for, except any that an order of spins or orbitals brings, so the crystal may be unstable against one.", "The hull is built from a list of measured and predicted phases of these elements, in the same method. Most of those were relaxed by a learned potential and then loosely by DFT, which in a few left the potential's cell as it was.", "In our tests the cohesive energies of 22 transition metals missed by 0.4 eV per atom on average, and a compound carries its elements' errors in proportion.", "The states at the Fermi level are averaged over about 0.1 eV.", "A label such as Zr1 counts that element's sites, in the structure's order.", "The formation energy is relative to ω-Zr (lower in r²SCAN than its usual form), fcc Rh and O₂ molecules.", "Our list of phases has no other structure of this formula, so none was compared."], "values": {"formation_energy_eV_per_atom": -1.548, "energy_above_hull_meV_per_atom": 0, "cohesive_energy_eV_per_atom": 6.62, "band_gap_eV": 0.0, "states_at_fermi_level_per_eV_per_atom": 0.46, "unenhanced_sommerfeld_coefficient_mJ_per_K2_per_mol_of_atoms": 1.09, "density_g_per_cm3": 7.76, "volume_Å3_per_atom": 16.79, "magnetic_order": "none", "dimensions_of_bonding": 3, "is_polar": false, "nearest_neighbours_Å": {"Zr–O": 2.31, "Zr–Rh": 2.71}, "neighbours": {"Zr1": "2 O at 2.33 Å (147° apart), 3 Rh (2 at 2.75 and 1 at 3.42 Å) and 10 Zr (4 at 3.23, 4 at 3.34 and 2 at 3.36 Å)", "Zr2": "2 O at 2.31 Å (93° apart), 3 Rh (2 at 2.71 and 1 at 3.07 Å) and 10 Zr at 3.19 to 3.42 Å", "Rh": "9 Zr at 2.71 to 3.42 Å and 2 Rh at 3.36 Å", "O": "6 Zr (4 at 2.31 and 2 at 2.33 Å) [OZr₆ octahedron]"}, "lowest_mixture_of_other_formulas": [{"formula": "Zr2O", "space_group": "P-31m", "share_of_atoms": 0.6, "formation_energy_eV_per_atom": -1.985, "structure_is_from": "OQMD"}, {"formula": "ZrRh", "space_group": "Pnma", "share_of_atoms": 0.4, "formation_energy_eV_per_atom": -0.871, "structure_is_from": "the Materials Project"}], "energy_above_that_mixture_meV_per_atom": -8}, "structure": {"cell": {"a": 3.356, "b": 11.194, "c": 8.941}, "sites": [["Zr", "4c", 0, 0.0592, 0.25], ["Zr", "8f", 0, 0.3657, 0.0588], ["Rh", "4c", 0, 0.7533, 0.25], ["O", "4a", 0, 0, 0]], "relaxed_in": "r²SCAN", "before_relaxation": {"source": "a calculated one from the Alexandria database", "space_group": "Cmcm", "cell": {"a": 3.382, "b": 11.239, "c": 8.996}, "sites": [["Zr", "4c", 0, 0.0576, 0.25], ["Zr", "8f", 0, 0.3655, 0.0574], ["Rh", "4c", 0, 0.7525, 0.25], ["O", "4a", 0, 0, 0]]}}, "notes_on_the_results": {"notes": ["The relaxed crystal is itself among the listed phases, one from Alexandria.", "No lower state came from starting with parallel or opposed spins."]}, "run_times": {"relaxation_and_ground_state": ["The learned potential PET-MAD, first guess at the structure, which DFT may not use (10 atoms): 12 s on 4 vCPUs (AMD EPYC).", "r²SCAN single point, 11 runs: from 8 s (10 atoms, 81 k-points, spin-polarised) to 81 s (20 atoms, 96 k-points, spin-polarised, light settings) on 4 vCPUs, summing to 5.4 min.", "r²SCAN relaxation (10 atoms, 288 k-points, 6 steps): 27 s on 4 vCPUs (Intel Xeon Platinum 8488C).", "r²SCAN relaxation (10 atoms, 576 k-points, 4 steps): 3 s on one H100 GPU.", "r²SCAN single point with band energies (10 atoms, 288 k-points, bands at 238 k-points): 8 s on 16 vCPUs (AMD EPYC).", "Together these used 26 vCPU-minutes and 3 s of an H100."]}}